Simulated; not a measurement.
{"formula": "Pd5Pt2Ga3", "space_group": "C2/m", "property": "optical response and colour of a metal", "method": {"name": "r²SCAN", "program": "dft", "known_error": "In our tests on 21 metals, its reflectance near 633 nm missed the measured one by 4 percentage points in the median, but by 19 to 28 in copper, TiN and AuAl₂, and in an earlier test by 38 in VN."}, "notes": ["The spectrum is that of independent particles, without local fields or spin–orbit coupling. The free electrons' damping isn't calculated, but taken as 0.1 eV. The transitions between bands are smeared by 0.1 eV, and their lifetimes, which would smooth peaks and dips, are left out.", "A reflectance is a flat surface's at normal incidence, and the colour is that of its mirror reflection in daylight. They and ε are means over polarisations. The film is free-standing and has that mean ε, and the sunlight is AM1.5G. The sphere is far smaller than the wavelength, and a value for a range is a mean over photon energy.", "The lowest plasmon is taken as the first energy at which ε₁ rises through zero with an ε₂ under 2, or under 5 if that zero is sharp."], "values": {"unscreened_plasma_energy_of_free_electrons_eV": 3.76, "least_unscreened_plasma_energy_over_polarisations_eV": 2.77, "polarisation_of_plasmon_and_onset": "in the direction in which the crystal conducts best", "lowest_plasmon_eV": null, "interband_onset_eV": null, "reflectance_percent": {"450 nm": 56, "550 nm": 59, "633 nm": 62, "650 nm": 62}, "permittivity_at_633_nm": {"ε1": -6.2, "ε2": 23}, "interband_ε2": {"0.5 eV": 63, "0.75 eV": 56, "1 eV": 49, "1.25 eV": 38, "1.5 eV": 32, "2 eV": 22, "3 eV": 12, "5 eV": 6.7}, "plasmonic_quality_−ε1/ε2_at_633_nm": 0.27, "colour_CIELAB": {"L*": 81, "a*": 1, "b*": 3, "C*": 3}, "sunlight_absorbed_by_an_opaque_piece_percent": 37, "daylight_through_a_10_nm_film_percent": 22, "width_of_hyperbolic_range_eV": 0.0, "absorption_of_a_small_sphere_in_water_um2_per_um3": {"400 to 700 nm": 17, "700 to 1350 nm": 4.0}, "mean_interband_ε2_from_800_to_2500_nm": 47}, "structure": {"cell": {"a": 13.69, "b": 4.075, "c": 5.475, "beta": 105.16}, "sites": [["Pd", "2a", 0, 0, 0], ["Pd", "4i", 0.2056, 0, 0.6328], ["Pd", "4i", 0.419, 0, 0.642], ["Pt", "4i", 0.3746, 0, 0.1124], ["Ga", "2c", 0, 0, 0.5], ["Ga", "4i", 0.1927, 0, 0.1584]], "relaxed_in": "r²SCAN", "starting_structure": "a calculated one, made by putting other elements into a structure from the Materials Project or the Crystallography Open Database and relaxing it with the learned potential PET-OMat"}, "ground_state": {"method": "r²SCAN", "program": "dft", "energy_above_hull_meV_per_atom": 2, "magnetic_order": "none"}, "notes_on_the_results": {"notes": ["The free electrons' plasma energy is 3.76 eV (4.6 perpendicular to the bc plane, 3.7 along b and 2.8 along c). The plasmon is given for light polarised in the direction in which the crystal conducts best. That polarisation's ε₁ first rises through zero at 4.37 eV, but with an ε₂ of 6.3 that is too damped to count as a plasmon. That polarisation has no plasmon up to 24 eV.", "For light polarised in the direction in which the crystal conducts best, the ε₂ of the transitions between bands is already over 1 at 0.3 eV, the lowest energy that is looked at, so no onset is given.", "At 633 nm, depending on the polarisation, the reflectance runs from 60 to 63%, a contrast of 3 points.", "The absorption of a small sphere of it in water has no strong, clear peak between 0.5 and 5 eV, but rises to 61 μm² per μm³ by 5 eV. The sphere's plasmon needs ε₁ near −3.5 and a small ε₂.", "From 4.38 eV to 6.44 eV, ε₁ is negative for one polarisation and positive for another, and that is the widest of several such stretches. But to count as hyperbolic it has to be larger in size than ε₂ in both, and no such range is 0.05 eV wide. Within that stretch it comes nearest at 4.56 eV, where ε is −0.54 + 7.0i along b and 0.50 + 6.4i nearly perpendicular to the bc plane."]}, "run_times": {"this_property": ["r²SCAN single point with independent-particle optics (10 atoms, 432 k-points, 216-point k-mesh for the optics, 165 bands, k·p interpolation between the k-points): 58 s on 16 vCPUs (AMD EPYC)."]}}